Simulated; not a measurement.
{"formula": "Cu3O2(AsO4)", "space_group": "Cmc2_1", "property": "Bader charges", "method": {"name": "r²SCAN, with Bader's analysis of the density", "program": "our DFT code", "known_error": "In our tests on over 100 crystals, our DFT code's and VASP's mean charges of an element differed by 0.01 e in the median, and by about 0.3 e at most, in perchlorates, where our DFT code's match a calculation with all the electrons."}, "notes": ["Sites are numbered by element in the order of the structure's list, and are given only where an element's atoms differ by 0.05 e or more.", "A Bader charge is not an oxidation state: in a salt it's usually smaller, and in an alloy it also counts how the atoms share the space.", "Our own script averages the atoms' charges, and gives any maximum of the density on a bond between two like atoms of a non-metal or metalloid to those atoms.", "The remaining notes are on the crystal's structure and ground state.", "r²SCAN can choose the wrong magnetic order, or give one to a crystal that really has none."], "caution": "The crystal's structure or ground state is in some doubt; see the notes after the results.", "values": {"mean_charges_e": {"Cu": 1.28, "As": 2.78, "O": -1.1}, "charges_of_unlike_sites_e": {"O1": -1.18, "O2": -1.16, "O3": -0.96, "O4": -1.18}, "mean_basin_volumes_Å3": {"Cu": 10.4, "As": 8.1, "O": 13.7}}, "structure": {"cell": {"a": 8.083, "b": 11.538, "c": 5.214}, "sites": [["Cu", "4a", 0, 0.0077, 0], ["Cu", "8b", 0.1875, 0.3745, 0.1351], ["As", "4a", 0, 0.3009, 0.5831], ["O", "4a", 0, 0.3249, 0.9054], ["O", "4a", 0, 0.421, 0.3827], ["O", "8b", 0.1552, 0.0153, 0.7479], ["O", "8b", 0.17, 0.2328, 0.4738]], "relaxed_in": "r²SCAN", "starting_structure": "a calculated one from the Alexandria database"}, "ground_state": {"method": "r²SCAN", "program": "our DFT code", "energy_above_hull_meV_per_atom": 70, "magnetic_order": "antiferromagnetic", "kind_of_order_is_decided_in_this_method": false}, "notes_on_the_results": {"notes": ["The remaining notes are on the crystal's structure and ground state.", "The magnetic order is undecided, since the lowest states are too close to rank with confidence.", "The gap depends on the order: in r²SCAN and on the same k-points, another state, with a net moment of 2.0 μB per formula unit, has a gap that is 0.05 eV narrower.", "Without a U, the gap in r²SCAN of a compound with moments on an open d shell can be several times too narrow."]}, "run_times": {"this_property": ["Our DFT code, r²SCAN single point with Bader charges (20 atoms, 192 k-points, spin-polarised): 86 s on 16 vCPUs (AMD EPYC)."]}}